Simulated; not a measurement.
{"formula": "VFeCu", "space_group": "Cmcm", "property": "Bader charges", "method": {"name": "r²SCAN, with Bader's analysis of the density", "program": "our DFT code", "known_error": "In our tests on over 100 crystals, our DFT code's and VASP's mean charges of an element differed by 0.01 e in the median, and by about 0.3 e at most, in perchlorates, where our DFT code's match a calculation with all the electrons."}, "notes": ["A Bader charge is not an oxidation state: in a salt it's usually smaller, and in an alloy it also counts how the atoms share the space.", "Our own script averages the atoms' charges, and gives any maximum of the density on a bond between two like atoms of a non-metal or metalloid to those atoms.", "Electrons between the atoms, as in an electride, count as an atom's unless the density has a maximum there.", "The remaining notes are on the crystal's structure and ground state.", "r²SCAN puts the magnetic metals Cr, Fe and Co too low in energy beside many of their compounds, so one that has been made can seem unstable, most of all where that element is among its competing phases.", "r²SCAN can give a metal moments that are too large, or that the real one lacks, and can choose the wrong order.", "r²SCAN's large moments on V made several metals' volumes over 5% too large in our tests."], "structure": {"cell": {"a": 3.041, "b": 12.246, "c": 3.975}, "sites": [["V", "4c", 0, 0.085, 0.25], ["Fe", "4c", 0, 0.4203, 0.25], ["Cu", "4c", 0, 0.756, 0.25]], "relaxed_in": "r²SCAN", "starting_structure": "a calculated one from the Alexandria database"}, "values": {"mean_charges_e": {"V": 0.88, "Fe": -0.51, "Cu": -0.37}, "mean_basin_volumes_Å3": {"V": 10.4, "Fe": 13.6, "Cu": 13.0}}, "ground_state": {"method": "r²SCAN", "program": "our DFT code", "energy_above_hull_meV_per_atom": 128, "magnetic_order": "ferrimagnetic"}, "notes_on_the_results": {"notes": ["The remaining notes are on the crystal's structure and ground state.", "The crystal's relaxation began in space group C2/m with 6 atoms in the primitive cell, and ended within 0.03 Å of the higher symmetry of space group Cmcm."]}, "run_times": {"this_property": ["Our DFT code, r²SCAN single point with Bader charges (6 atoms, 1,280 k-points, spin-polarised): 1.9 min on 4 vCPUs (AMD EPYC)."]}}